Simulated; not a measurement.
{"formula": "SmTe", "space_group": "Fm-3m", "property": "the elastic constants, and the bulk, shear and Young's moduli", "method": {"name": "small strains, starting from the crystal as relaxed in revPBE", "program": "our DFT code", "run_in": "revPBE", "as_run": ["Our DFT code strained the relaxed crystal, in revPBE."], "in_general": "The cell is strained slightly along each independent direction, its atoms are relaxed, and the elastic constants are read from the stresses, in the ground state's own method and magnetic order. The moduli are Hill's means for a dense polycrystal at 0 K. They say how a perfect crystal gives at first, and nothing of when it yields or breaks. Our DFT code, VASP or ABINIT gives the forces and stresses, and our own scripts fit the constants to them. Outside our DFT code they also relax the atoms, and they correct VASP's stress for its cutoff.", "caveats": ["The ground state's runs didn't search the filling of the open d or f shell, so a state of lower energy, perhaps with a gap, may have been missed.", "Its ground states have the 4f electrons of Sm in the valence, without multiplets, so a moment is a spin moment alone. The real Sm²⁺ ion has no moment in its ground state, since its orbital moment cancels its spin. So the magnetic order here isn't real, though in our tests with r²SCAN+U it moved the gap by 0.5 eV."]}, "notes": ["Our DFT code strained the relaxed crystal, in revPBE."], "values": {"bulk_modulus_in_GPa": 31, "shear_modulus_in_GPa": 22, "Young's_modulus_in_GPa": 54}, "structure": {"cell": {"a": 6.583}, "sites": [["Sm", "4a", 0, 0, 0], ["Te", "4b", 0.5, 0.5, 0.5]], "relaxed_in": "revPBE", "starting_structure": "a measured one from the Crystallography Open Database"}, "notes_on_the_results": {"notes": ["Elastic constants in GPa (atoms relaxed under strains of about 2%): C₁₁ = 84.3, C₁₂ = 4.7, C₄₄ = 14.9.", "A polycrystal, by Hill's mean: bulk modulus 31.3 GPa, shear modulus 22.3 GPa, Young's modulus 54.1 GPa, Poisson's ratio 0.21."]}, "run_times": {"this_calculation": ["Our DFT code, revPBE relaxation in a fixed cell for the elastic constants, 2 runs (2 atoms, 18×18×18 k-mesh, spin-polarised, 1 step): 27 to 57 s each on 16 vCPUs.", "Our DFT code, revPBE relaxation in a fixed cell for the elastic constants (2 atoms, 18×18×18 k-mesh, spin-polarised, 1 step): 17 s on 4 vCPUs (AMD EPYC).", "Together these used 24 vCPU-minutes."]}}